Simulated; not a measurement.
{"formula": "MgNi2IrO6", "space_group": "R3", "property": "refractive index and optical absorption", "method": {"name": "r²SCAN+U by independent particles, moved to HSE06's gap, without excitons, local fields, phonons or spin–orbit coupling", "program": "dft", "known_error": "We have no test on magnets, and in our tests on 54 other crystals with direct gaps over 1.2 eV, it missed the refractive index measured below the gap by 3% on average."}, "notes": ["Spin–orbit coupling, which is left out, may change the gap and this spectrum.", "The onsets share the error of HSE06's gap. In our tests on 44 magnetic insulators of 3d metals, HSE06 missed the measured gap, mostly an edge of absorption, by 0.7 eV on average, and was usually too wide.", "Coordinates of k are in the reciprocal axes of the conventional cell.", "The remaining notes are on the crystal's structure and ground state.", "The ground state's two gaps alone don't show whether spin–orbit coupling has inverted the bands.", "With spin–orbit coupling a gap in r²SCAN+U is usually too narrow, unless the bands are inverted, so it needn't be nearer the real one than the gap without.", "The magnetic orders were compared without spin–orbit coupling, which is strong on Ir, and can change which is lowest.", "r²SCAN+U can choose the wrong magnetic order, or give one to a crystal that really has none."], "caution": "Some of these results are doubtful; see the notes after them.", "values": {"refractive_index_at_long_wavelengths": 3.42, "electronic_permittivity": 11.7, "refractive_index_at_589_nm": 2.53, "refractive_index_at_589_nm_by_polarisation": {"across c": 2.6, "along c": 2.4}, "birefringence_at_long_wavelengths": 0.091, "birefringence_at_589_nm": 0.193, "abbe_number": null, "onset_of_direct_absorption_at_1_per_μm_eV": 1.05, "onset_above_band_gap_eV": 0.18, "onset_of_direct_absorption_at_10_per_μm_eV": 1.09, "direct_absorption_at_589_nm_per_μm": 42, "efficiency_of_an_ideal_solar_cell_0.5_μm_thick_by_direct_absorption_percent": 24.3}, "structure": {"cell": {"a": 5.07, "c": 13.724}, "sites": [["Mg", "3a", 0, 0, 0], ["Ni", "3a", 0, 0, 0.2034], ["Ni", "3a", 0, 0, 0.7083], ["Ir", "3a", 0, 0, 0.5094], ["O", "9b", 0.0074, 0.3596, 0.7725], ["O", "9b", 0.0379, 0.6679, 0.2681]], "relaxed_in": "r²SCAN+U (U = 2.4 eV on Ni)", "starting_structure": "a calculated one from the Alexandria database"}, "ground_state": {"method": "r²SCAN+U", "program": "dft", "energy_above_hull_meV_per_atom": 37, "magnetic_order": "ferrimagnetic"}, "notes_on_the_results": {"notes": ["Every transition is moved up by 0.60 eV, which makes the least direct gap 1.05 eV, as in HSE06. The band gap in HSE06 is 0.87 eV, and without phonons nothing is absorbed between the two.", "The transition across r²SCAN+U's least direct gap, at a point near k = (0, 0.43, 0.74), is weak: its Kane energy 2|p|²/m is 0.38 eV, as a mean over polarisations (0.40 across c and 0.32 along c). No transition at that point up to 3.0 eV higher has a mean Kane energy of 1 eV. But absorption is strong just above that gap, so the transition across the least direct gap doesn't describe the edge.", "Up to 8 eV, the mean ε₂, smoothed by 0.1 eV, has peaks of 14 at 1.3 eV, 2.6 at 4.3 eV and 5.9 at 7.2 eV.", "Light of 589 nm lies above the direct gap, so the index there is the real part of a complex one, which we haven't tested and which can change fast with the wavelength. The mean index doesn't rise from 656 nm to 486, where it is 2.55 and 1.73, so it has no Abbe number.", "Sunlight (AM1.5G) offers 52.1 mA/cm² above the band gap of 0.87 eV, of which a film 500 nm thick on a mirror, with no reflection at its front, absorbs 45.6 by direct transitions. With only the radiative loss of a perfect absorber with that gap, a film's efficiency would be 24.3%. That is as uncertain as the absorption near the edge.", "The shift exceeds the gap that it corrects, so the strength of the absorption near the edge is uncertain. Where that absorption is strong, the index is uncertain too, even at long wavelengths. In a magnet one shift for all transitions is crude, and those within an ion's own shell, which colour many such crystals, are missing. If p, d or f levels of Ir form a band edge, spin–orbit coupling mixes them, which can brighten a weak or forbidden transition, though not one that parity forbids.", "HSE06 can hold up moments and open a false gap in a compound of a 4d or 5d metal that is really a metal, as many ruthenates and molybdates are.", "The remaining notes are on the crystal's structure and ground state.", "The crystal has moments on Ir, which has no U, and in our tests on such compounds the gap in r²SCAN+U was typically a third of HSE06's."]}, "run_times": {"this_property": ["HSE06 single point with band energies, 2 runs (10 atoms, 4×4×4 k-mesh, bands at 5 k-points, spin-polarised): 39 to 46 s each on 16 vCPUs (AMD EPYC).", "PBEsol+U single point, 5 runs (10 atoms, 3×3×3 k-mesh, spin-polarised): 6 to 11 s each on 4 vCPUs (AMD EPYC), summing to 41 s.", "PBEsol+U search for the lowest filling of the orbitals (10 atoms, 3×3×3 k-mesh, spin-polarised, light settings): 12 s on 4 vCPUs (AMD EPYC).", "r²SCAN+U single point with independent-particle optics (10 atoms, 432 k-points, 91 bands, k·p interpolation between the k-points, spin-polarised): 47 s on 16 vCPUs (AMD EPYC).", "r²SCAN+U single point with independent-particle optics (10 atoms, 432 k-points, 1 k-point for the optics, 27 empty bands, spin-polarised): 51 s on 16 vCPUs (AMD EPYC).", "Together these used 52 vCPU-minutes."]}}